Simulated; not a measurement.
{"formula": "NaAmIrH6", "space_group": "F-43m", "property": "magnetic ground state among collinear orders", "method": {"name": "r²SCAN", "program": "dft", "known_error": "On compounds of Ce, Yb and the actinides in our tests, it told rightly whether a magnet has a net moment or is an antiferromagnet in 29 of 41, and gave moments to 30 of 43 that have no magnetic order."}, "notes": ["The moments are spins alone, and a site's is that within a sphere whose radius is about 0.4 of its atom's shortest bond.", "The values with spin–orbit coupling rest on a further run, with no atom moved and the spins started along c. All the others leave it out.", "Nearly all the compounds of Am from which the hull is built are copies of like elements' compounds, so a missing competing phase is likelier than usual.", "A partly filled 5f shell has several states in r²SCAN, and a calculation can end in one that is up to 0.1 eV per atom above the lowest, with another gap and another ranking of the magnetic orders. In our tests against measurement, r²SCAN bound trivalent americium too weakly, by about 0.8 eV for each Am atom, and tetravalent by 0.4. So it can make americium divalent where it really isn't.", "The moments on americium are the spins alone, without the orbital moment. In trivalent americium, the usual kind, the orbital moment cancels the spin, so americium may really have no moment.", "r²SCAN puts the filled 5f levels of americium too high and the empty ones too low, so the real gap may be much wider than r²SCAN's.", "With spin–orbit coupling a gap in r²SCAN is usually too narrow, so it needn't be nearer the real one than the gap without."], "caution": "Some of these results are doubtful; see the notes after them.", "values": {"magnetic_order": "ferromagnetic", "kind_of_order_is_decided_in_this_method": true, "net_moment_μB_per_formula_unit": 7.0, "magnetisation_T": 0.82, "site_moments_μB": {"Am": 6.28}, "with_spin_orbit": {"sizes_of_spin_moments_μB": {"Am": 6.07}, "net_spin_moment_μB_per_formula_unit": 6.86}, "without_it_on_the_same_k_points": {"sizes_of_spin_moments_μB": {"Am": 6.28}, "net_spin_moment_μB_per_formula_unit": 7.0}, "list_of_orders": [{"order": "parallel spins", "energy_meV_per_magnetic_atom": 0}, {"order": "spins opposed in 1/4 of the Am–Am pairs at 5.20 Å and half at 7.35 Å", "energy_meV_per_magnetic_atom": 4.4}, {"order": "spins opposed in half of the Am–Am pairs at 5.20 Å and all at 7.35 Å", "energy_meV_per_magnetic_atom": 8.6}, {"order": "spins opposed in 2/3 of the Am–Am pairs at 5.20 Å and 1/3 at 7.35 Å", "energy_meV_per_magnetic_atom": 12.3}]}, "structure": {"cell": {"a": 7.353}, "sites": [["Na", "4a", 0, 0, 0], ["Am", "4b", 0.5, 0.5, 0.5], ["Ir", "4c", 0.25, 0.25, 0.25], ["H", "24g", 0.0219, 0.25, 0.25]], "relaxed_in": "r²SCAN", "starting_structure": "a calculated one, made by putting other elements into a structure from the Materials Project or the Crystallography Open Database, with its cell estimated from like compounds, by learned potentials and a fit to DFT's volumes"}, "ground_state": {"method": "r²SCAN", "program": "dft", "energy_above_hull_meV_per_atom": 0}, "notes_on_the_results": {"notes": ["By their coarse meshes of k-points, the list's energies can be several meV off.", "This is the lowest state found from five collinear starts. The list's distances and energies, per Am, are from rougher runs with fewer k-points, on the structure relaxed from parallel spins. With the full k-points, and relaxed only where that promised a gain, the best other state of short period (spins opposed in half of the pairs at 5.20 Å and all at 7.35 Å) lies 8.6 meV per Am higher. An order that turns over less often, as with two layers up and two down, or unevenly, as with one spin in four, lies closer to parallel spins, at +4.4 meV per Am with the full k-points, but isn't counted as the best other state. The list leaves out further states, from +12.6 up."]}}